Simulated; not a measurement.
{"series": "Ions by the loss of Me from M(MeCp)Me2, in the gas", "what_changes": "the central atom, M", "about": "These values are gathered from the members' own records, and the series may have further members that aren't given here. A pair of members is compared in the methods that have both. The methods disagree on it if two put it in opposite orders, each by more than any stated margin, and it's otherwise too close to tell if one is within that margin. Signs are counted likewise. A percentage is null where the mean size is within the margin. Agreement between methods doesn't show that they're right.", "quantities": [{"quantity": "the threshold at 0 K of dissociative attachment, with the electron on what is lost, in eV", "methods_and_checks": ["A threshold is the least energy that an electron has to bring for the parts at rest, with no barrier or resonance calculated, and a negative one means that the step gives out energy. Single points in PySCF, in a triple-zeta basis with diffuse functions (quadruple zeta for CCSD(T)), on ωB97X-D3(BJ) structures, with a shared spin–orbit shift and, unless the value is vertical, zero-point energy. A member may never have been made. Each ion has the lowest form that any start reached. Other isomers weren't searched for, and may lie lower. Thresholds of attachment aren't checked against measurements."], "members": [{"member": "e⁻ + Pt(MeCp)Me2 → Pt(MeCp)Me + CH3⁻", "note": "The triplet of Pt(MeCp)Me lies too close to its singlet to be sure of its spin.", "ωB97M-V": 2.53, "PBE0-D3(BJ)": 2.62, "r²SCAN-D4": 2.59, "B2GP-PLYP-D3(BJ)": 2.49}, {"member": "e⁻ + Al(MeCp)Me2 → Al(MeCp)Me + CH3⁻", "ωB97M-V": 3.34, "PBE0-D3(BJ)": 3.23, "r²SCAN-D4": 3.15, "B2GP-PLYP-D3(BJ)": 3.28, "CCSD(T)": 3.24}, {"member": "e⁻ + Ga(MeCp)Me2 → Ga(MeCp)Me + CH3⁻", "ωB97M-V": 3.06, "PBE0-D3(BJ)": 3.13, "r²SCAN-D4": 3.04, "B2GP-PLYP-D3(BJ)": 3.16}, {"member": "e⁻ + In(MeCp)Me2 → In(MeCp)Me + CH3⁻", "ωB97M-V": 2.49, "PBE0-D3(BJ)": 2.5, "r²SCAN-D4": 2.35, "B2GP-PLYP-D3(BJ)": 2.48}], "agreement": {"margin": 0.05, "all methods": {"on_each_member's_sign": {"agree": 4, "disagree": 0}, "on_each_pair's_order": {"agree": 5, "disagree": 0, "too_close_to_tell": 1}}, "PBE0-D3(BJ) against ωB97M-V": {"on_each_member's_sign": {"agree": 4, "disagree": 0}, "on_each_pair's_order": {"agree": 5, "disagree": 0, "too_close_to_tell": 1}, "mean_difference": 0.015, "mean_absolute_difference_as_percent_of_the_mean_size": 2.5, "mean_absolute_difference_in_changes_between_members_as_percent_of_their_mean_size": 21.4}, "r²SCAN-D4 against ωB97M-V": {"on_each_member's_sign": {"agree": 4, "disagree": 0}, "on_each_pair's_order": {"agree": 5, "disagree": 0, "too_close_to_tell": 1}, "mean_difference": -0.0725, "mean_absolute_difference_as_percent_of_the_mean_size": 3.6, "mean_absolute_difference_in_changes_between_members_as_percent_of_their_mean_size": 28.2}, "B2GP-PLYP-D3(BJ) against ωB97M-V": {"on_each_member's_sign": {"agree": 4, "disagree": 0}, "on_each_pair's_order": {"agree": 5, "disagree": 0, "too_close_to_tell": 1}, "mean_difference": -0.0025, "mean_absolute_difference_as_percent_of_the_mean_size": 1.8, "mean_absolute_difference_in_changes_between_members_as_percent_of_their_mean_size": 16.6}}}, {"quantity": "the threshold at 0 K of dissociative ionisation, in eV", "methods_and_checks": ["A threshold is the least energy that an electron has to bring for the parts at rest, with no barrier or resonance calculated, and a negative one means that the step gives out energy. Single points in PySCF, in a triple-zeta basis with diffuse functions (quadruple zeta for CCSD(T)), on ωB97X-D3(BJ) structures, with a shared spin–orbit shift and, unless the value is vertical, zero-point energy. A member may never have been made. Each ion has the lowest form that any start reached. Other isomers weren't searched for, and may lie lower. The check that follows covers only the members that are marked as within it. On 16 measured thresholds of dissociative ionisation (of halomethanes, three hydrides and three carbonyls), ωB97M-V is off by a mean of 0.25 eV (2.1%), which passes the limit of 3% that was set beforehand, as do its trends."], "members": [{"member": "e⁻ + Pt(MeCp)Me2 → Pt(MeCp)Me⁺ + CH3 + 2 e⁻", "ωB97M-V": 9.41, "PBE0-D3(BJ)": 9.29, "r²SCAN-D4": 9.2, "B2GP-PLYP-D3(BJ)": 9.32}, {"member": "e⁻ + Al(MeCp)Me2 → Al(MeCp)Me⁺ + CH3 + 2 e⁻", "ωB97M-V": 8.21, "PBE0-D3(BJ)": 8.11, "r²SCAN-D4": 8.04, "B2GP-PLYP-D3(BJ)": 8.13, "CCSD(T)": 8.26}, {"member": "e⁻ + Ga(MeCp)Me2 → Ga(MeCp)Me⁺ + CH3 + 2 e⁻", "ωB97M-V": 8.33, "PBE0-D3(BJ)": 8.28, "r²SCAN-D4": 8.25, "B2GP-PLYP-D3(BJ)": 8.33}, {"member": "e⁻ + In(MeCp)Me2 → In(MeCp)Me⁺ + CH3 + 2 e⁻", "ωB97M-V": 8.22, "PBE0-D3(BJ)": 8.16, "r²SCAN-D4": 8.1, "B2GP-PLYP-D3(BJ)": 8.17}], "agreement": {"margin": 0.05, "all methods": {"on_each_member's_sign": {"agree": 4, "disagree": 0}, "on_each_pair's_order": {"agree": 5, "disagree": 0, "too_close_to_tell": 1}}, "PBE0-D3(BJ) against ωB97M-V": {"on_each_member's_sign": {"agree": 4, "disagree": 0}, "on_each_pair's_order": {"agree": 5, "disagree": 0, "too_close_to_tell": 1}, "mean_difference": -0.0825, "mean_absolute_difference_as_percent_of_the_mean_size": 1.0, "mean_absolute_difference_in_changes_between_members_as_percent_of_their_mean_size": 6.7}, "r²SCAN-D4 against ωB97M-V": {"on_each_member's_sign": {"agree": 4, "disagree": 0}, "on_each_pair's_order": {"agree": 5, "disagree": 0, "too_close_to_tell": 1}, "mean_difference": -0.145, "mean_absolute_difference_as_percent_of_the_mean_size": 1.7, "mean_absolute_difference_in_changes_between_members_as_percent_of_their_mean_size": 11.9}, "B2GP-PLYP-D3(BJ) against ωB97M-V": {"on_each_member's_sign": {"agree": 4, "disagree": 0}, "on_each_pair's_order": {"agree": 5, "disagree": 0, "too_close_to_tell": 1}, "mean_difference": -0.055, "mean_absolute_difference_as_percent_of_the_mean_size": 0.6, "mean_absolute_difference_in_changes_between_members_as_percent_of_their_mean_size": 8.1}}}, {"quantity": "the threshold at 0 K of dissociative attachment, with the electron on what remains, in eV", "methods_and_checks": ["A threshold is the least energy that an electron has to bring for the parts at rest, with no barrier or resonance calculated, and a negative one means that the step gives out energy. Single points in PySCF, in a triple-zeta basis with diffuse functions (quadruple zeta for CCSD(T)), on ωB97X-D3(BJ) structures, with a shared spin–orbit shift and, unless the value is vertical, zero-point energy. A member may never have been made. Each ion has the lowest form that any start reached. Other isomers weren't searched for, and may lie lower. Thresholds of attachment aren't checked against measurements."], "members": [{"member": "e⁻ + Pt(MeCp)Me2 → Pt(MeCp)Me⁻ (rearranged) + CH3", "note": "Pt(MeCp)Me⁻ has 1 stretched or broken Pt–C bond (3.09 Å). So this value isn't comparable with an intact ion's.", "ωB97M-V": 1.09, "PBE0-D3(BJ)": 1.08, "r²SCAN-D4": 0.94, "B2GP-PLYP-D3(BJ)": 1.09}, {"member": "e⁻ + Al(MeCp)Me2 → Al(MeCp)Me⁻ (rearranged) + CH3", "note": "Al(MeCp)Me⁻ has 3 stretched or broken Al–C bonds (2.95, 3.02, 3.25 Å). So this value isn't comparable with an intact ion's.", "ωB97M-V": 2.31, "PBE0-D3(BJ)": 2.25, "r²SCAN-D4": 2.2, "B2GP-PLYP-D3(BJ)": 2.19, "CCSD(T)": 2.18}, {"member": "e⁻ + Ga(MeCp)Me2 → Ga(MeCp)Me⁻ (rearranged) + CH3", "note": "Ga(MeCp)Me⁻ has 3 stretched or broken Ga–C bonds (3.00, 3.04, 3.30 Å). So this value isn't comparable with an intact ion's.", "ωB97M-V": 1.49, "PBE0-D3(BJ)": 1.54, "r²SCAN-D4": 1.42, "B2GP-PLYP-D3(BJ)": 1.5}, {"member": "e⁻ + In(MeCp)Me2 → In(MeCp)Me⁻ (rearranged) + CH3", "note": "In(MeCp)Me⁻ has 3 stretched or broken In–C bonds (3.10, 3.16, 3.36 Å). So this value isn't comparable with an intact ion's.", "ωB97M-V": 0.78, "PBE0-D3(BJ)": 0.75, "r²SCAN-D4": 0.59, "B2GP-PLYP-D3(BJ)": 0.65}], "agreement": {"margin": 0.05, "all methods": {"on_each_member's_sign": {"agree": 4, "disagree": 0}, "on_each_pair's_order": {"agree": 6, "disagree": 0}}, "PBE0-D3(BJ) against ωB97M-V": {"on_each_member's_sign": {"agree": 4, "disagree": 0}, "on_each_pair's_order": {"agree": 6, "disagree": 0}, "mean_difference": -0.0125, "mean_absolute_difference_as_percent_of_the_mean_size": 2.6, "mean_absolute_difference_in_changes_between_members_as_percent_of_their_mean_size": 7.0}, "r²SCAN-D4 against ωB97M-V": {"on_each_member's_sign": {"agree": 4, "disagree": 0}, "on_each_pair's_order": {"agree": 6, "disagree": 0}, "mean_difference": -0.13, "mean_absolute_difference_as_percent_of_the_mean_size": 9.2, "mean_absolute_difference_in_changes_between_members_as_percent_of_their_mean_size": 8.0}, "B2GP-PLYP-D3(BJ) against ωB97M-V": {"on_each_member's_sign": {"agree": 4, "disagree": 0}, "on_each_pair's_order": {"agree": 6, "disagree": 0}, "mean_difference": -0.06, "mean_absolute_difference_as_percent_of_the_mean_size": 4.6, "mean_absolute_difference_in_changes_between_members_as_percent_of_their_mean_size": 10.8}}}]}